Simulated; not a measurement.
{"formula": "ZnTeO4", "space_group": "Pnc2", "property": "Raman spectrum", "method": {"name": "harmonic modes at Γ, from force constants, Born charges and Raman tensors by perturbation theory in r²SCAN, with Placzek's formula for a powder's areas at 532 nm and 300 K, off resonance", "program": "The DFT code, with our own scripts for the modes, their symmetries and their areas", "known_error": "In our tests on 40 insulators, half of 110 measured Raman lines were met within 1.4%, and nine in ten within 7%; the line of largest area was the one that is measured strongest in 8 of 10 crystals (whose spectra we took from memory), and no efficiency was set against a measured one."}, "notes": ["Strongest means of largest area. Widths aren't calculated, and a narrow line may stand taller.", "Only a few kinds of bond are examined in naming a mode's motion, so it may also stretch others.", "Stability away from Γ wasn't calculated.", "The values leave out spin–orbit coupling.", "The remaining notes are on the crystal's structure and ground state.", "The gap of an oxide of Zn, Cd, In or tetravalent Sn in r²SCAN is often half the real one."], "caution": "Some of these results are doubtful; see the notes after them.", "values": {"lines_allowed_by_symmetry": 33, "strongest_line_cm-1": 722, "strongest_line_percent_of_area": 74, "strongest_line_efficiency_1e-9_per_cm_per_sr": 1800, "total_efficiency_1e-9_per_cm_per_sr": 2400, "lines": [{"frequency_cm-1": 135, "symmetry": "B1", "area_percent_of_strongest": "<1", "kinetic_energy_and_motion": "Zn 84%"}, {"frequency_cm-1": 136, "symmetry": "A1", "area_percent_of_strongest": 2, "kinetic_energy_and_motion": "Zn 66%, Te 30%"}, {"frequency_cm-1": 142, "symmetry": "B2", "area_percent_of_strongest": "<1", "kinetic_energy_and_motion": "Zn 67%, Te 28%"}, {"frequency_cm-1": 178, "symmetry": "A2", "area_percent_of_strongest": "<1", "kinetic_energy_and_motion": "Zn 98%"}, {"frequency_cm-1": 182, "symmetry": "B2", "area_percent_of_strongest": "<1", "kinetic_energy_and_motion": "Zn 84%"}, {"frequency_cm-1": 185, "symmetry": "B1", "area_percent_of_strongest": "<1", "kinetic_energy_and_motion": "O 80%, Zn 16%"}, {"frequency_cm-1": 199, "symmetry": "B2", "area_percent_of_strongest": "<1", "kinetic_energy_and_motion": "Te 68%, Zn 18%"}, {"frequency_cm-1": 218, "symmetry": "B1", "area_percent_of_strongest": "<1", "kinetic_energy_and_motion": "O 77%, Te 18%"}, {"frequency_cm-1": 237, "symmetry": "B2", "area_percent_of_strongest": "<1", "kinetic_energy_and_motion": "O 82%, Te 17%"}, {"frequency_cm-1": 258, "symmetry": "A1", "area_percent_of_strongest": 2, "kinetic_energy_and_motion": "O 85%"}, {"frequency_cm-1": 262, "symmetry": "B1", "area_percent_of_strongest": "<1", "kinetic_energy_and_motion": "Zn 56%, O 29%, Te 15%"}, {"frequency_cm-1": 279, "symmetry": "A2", "area_percent_of_strongest": "<1", "kinetic_energy_and_motion": "Te 64%, O 35%"}, {"frequency_cm-1": 302, "symmetry": "A2", "area_percent_of_strongest": 2, "kinetic_energy_and_motion": "O 81%, Te 19%"}, {"frequency_cm-1": 308, "symmetry": "A1", "area_percent_of_strongest": 2, "kinetic_energy_and_motion": "O 95%"}, {"frequency_cm-1": 317, "symmetry": "B2", "area_percent_of_strongest": "<1", "kinetic_energy_and_motion": "O 93%"}, {"frequency_cm-1": 321, "symmetry": "B1", "area_percent_of_strongest": 1, "kinetic_energy_and_motion": "O 49%, Te 41%"}, {"frequency_cm-1": 360, "symmetry": "B1", "area_percent_of_strongest": 1, "kinetic_energy_and_motion": "O 76%, Te 20%"}, {"frequency_cm-1": 376, "symmetry": "A1", "area_percent_of_strongest": 1, "kinetic_energy_and_motion": "O 96%"}, {"frequency_cm-1": 403, "symmetry": "B2", "area_percent_of_strongest": "<1", "kinetic_energy_and_motion": "O 96%"}, {"frequency_cm-1": 418, "symmetry": "A2", "area_percent_of_strongest": "<1", "kinetic_energy_and_motion": "O 90%"}, {"frequency_cm-1": 476, "symmetry": "A2", "area_percent_of_strongest": 2, "kinetic_energy_and_motion": "O 100%"}, {"frequency_cm-1": 492, "symmetry": "A1", "area_percent_of_strongest": "<1", "kinetic_energy_and_motion": "O 99%"}, {"frequency_cm-1": 509, "symmetry": "B1", "area_percent_of_strongest": "<1", "kinetic_energy_and_motion": "O 81%, Te 18%; stretches Te–O"}, {"frequency_cm-1": 527, "symmetry": "B2", "area_percent_of_strongest": "<1", "kinetic_energy_and_motion": "O 98%"}, {"frequency_cm-1": 538, "symmetry": "A2", "area_percent_of_strongest": "<1", "kinetic_energy_and_motion": "O 94%"}, {"frequency_cm-1": 600, "symmetry": "B1", "area_percent_of_strongest": "<1", "kinetic_energy_and_motion": "O 93%; stretches Te–O"}, {"frequency_cm-1": 617, "symmetry": "A1", "area_percent_of_strongest": 7, "kinetic_energy_and_motion": "O 97%; stretches Te–O"}, {"frequency_cm-1": 623, "symmetry": "B2", "area_percent_of_strongest": 2, "kinetic_energy_and_motion": "O 92%; stretches Te–O"}, {"frequency_cm-1": 656, "symmetry": "A2", "area_percent_of_strongest": 2, "kinetic_energy_and_motion": "O 99%; stretches Te–O"}, {"frequency_cm-1": 722, "symmetry": "A1", "area_percent_of_strongest": 100, "kinetic_energy_and_motion": "O 100%; stretches Te–O"}, {"frequency_cm-1": 732, "symmetry": "B2", "area_percent_of_strongest": 2, "kinetic_energy_and_motion": "O 90%; stretches Te–O"}, {"frequency_cm-1": 739, "symmetry": "B1", "area_percent_of_strongest": "<1", "kinetic_energy_and_motion": "O 87%; stretches Te–O"}, {"frequency_cm-1": 748, "symmetry": "A2", "area_percent_of_strongest": "<1", "kinetic_energy_and_motion": "O 100%; stretches Te–O"}], "optical_modes_by_where_symmetry_allows_them": {"Raman": "8A2", "Raman and infrared": "7A1 + 9B1 + 9B2"}, "mean_electronic_permittivity": 4.52}, "structure": {"cell": {"a": 5.148, "b": 4.609, "c": 5.583}, "sites": [["Zn", "2a", 0, 0, 0], ["Te", "2b", 0.5, 0, 0.324], ["O", "4c", 0.1933, 0.2094, 0.2903], ["O", "4c", 0.3411, 0.7439, 0.5619]], "relaxed_in": "r²SCAN", "starting_structure": "a calculated one from the Alexandria database"}, "ground_state": {"method": "r²SCAN", "program": "dft", "energy_above_hull_meV_per_atom": 23, "magnetic_order": "none"}, "notes_on_the_results": {"notes": ["In the vibration at 722 cm⁻¹, with the largest move of an atom taken as 0.1 Å, the first-order changes of length include −0.01 to +0.10 Å for Te–O (1.86 to 2.02 Å long, and changing most at 1.86) and −0.08 to −0.01 Å for Zn–O (2.04 to 2.13 Å long, and changing most at 2.04).", "For the three strongest lines, the sites with at least 15% of the kinetic energy are: O1 (96%) in the A1 line at 722 cm⁻¹; O2 (86%) in the A1 line at 617 cm⁻¹; O1 (42%), O2 (39%) and Te (19%) in the A2 line at 302 cm⁻¹. An element's sites are numbered in the structure's order.", "With a least direct gap of only 1.10 eV in r²SCAN, the Raman strengths are rough, and in our test a gap of 1.2 eV gave ZnO the wrong strongest line. They grow fast as a gap narrows, so any error in the gap shows in them, and a laser of 2.33 eV that is near the real gap, or above it, gives other strengths, by resonance.", "Polar modes are given at their transverse frequencies, with only the Raman area that is scattered within about 15 cm⁻¹ of those. Their longitudinal and oblique waves scatter at other frequencies, up to 794 cm⁻¹, and are left out of the lines, the total and the shares.", "The remaining notes are on the crystal's structure and ground state.", "The crystal lies 23 meV per atom above another structure of this formula, one built by analogy with a form of CuTeO₄, in space group Pbcn."]}, "run_times": {"this_property": ["r²SCAN DFPT Γ-point phonons, permittivity and Born charges with their ground state (12 atoms, 160 k-points, further k-points of its own for the field's response): 75 s on 16 vCPUs (Intel Xeon).", "r²SCAN DFPT Raman tensors and χ⁽²⁾ with their ground state (12 atoms, 100 k-points, 810-point k-mesh for the density and further k-points of its own for the field's response): 9.3 min on 16 vCPUs (Intel Xeon).", "Together these used 2.8 vCPU-hours."]}}